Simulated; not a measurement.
{"material": "amorphous As₁₉Se₈₁", "family": "infrared chalcogenide glasses", "design": {"base": "Se", "second": "As", "second_percent": 19, "third": null, "third_percent": 0, "fourth": null, "fourth_percent": 0}, "nominal_atomic_percent": {"As": 19.0, "Se": 81.0}, "method": "A learned potential (a NEP) cooled 6 melts of about 100 atoms (starting temperature 1200 K) at 0.7 K/ps, under 0.3 GPa, and another, PET-MAD, annealed them. r²SCAN+rVV10 then relaxed each glass's atoms and volume at 0 K. The melts were cooled under a load, which was chosen to bring six trial glasses near their measured densities. So fast a quench leaves more disorder than a real glass has, and the composition may really crystallise or unmix. VASP then calculated the cells in r²SCAN+rVV10 at one k-point, without spin. A cell counts as relaxed if no force is over 0.15 eV/Å. A learned potential proposes how the ions follow a strain or a field, and directions in which it slides are pinned. That can leave one cell's modulus a fifth too high. The moduli are Voigt's averages, an upper bound. Neighbours are counted within 0.4 Å of the sum of their covalent radii but not across four-membered rings, and their means are over the atoms. The mean bond length averages each kind of bond's median. The formation energy is from the elements' crystals and molecules, whose runs had their own cutoff and k-meshes, with no correction. The electrons' responses are plain r²SCAN's. The spectrum is of independent electrons on a finer mesh, with the empty bands raised by HSE06's shift. Tauc's line is fitted where α is 100,000 to 400,000 per cm. The index is at 1550 nm, from that spectrum alone. The index leaves out the defects' absorption, below the Tauc gap or under 0.25 eV in r²SCAN. A nearly gapless cell's index can be a fifth from the others'.", "check_against_measurements": {"summary": "Against measurements on chalcogenide films and glasses, this method's mean error, and its root-mean-square error in a change, were: density 3% low and 4% (32 cases, and 1 with no value); Young's modulus 14% low and 20% (32 cases); index 7% high and 11% (18 cases); dielectric constant κ 4% high and 24% (8 cases, and 2 with no value); Tauc gap 22% low and 29% (27 cases). Over amorphous materials of all sorts, they were 1% high and 2% for 50 bond lengths, and 1% high and 13% for 53 coordination numbers. Between like materials the Tauc gap did no better than predicting no change. There were too few cases to judge dielectric constant κ. No formation energy or thermal conductivity was compared.", "properties": {"density": {"bar": "met", "least_change_taken_as_resolved": "10%"}, "Young's modulus": {"bar": "missed, with an error in a change of 20%, against a bar of 13% and 44% for predicting no change", "least_change_taken_as_resolved": "22%"}, "refractive index": {"bar": "missed, with an error in a change of 11%, against a bar of 3.5% and 22% for predicting no change", "least_change_taken_as_resolved": "13%"}, "mean bond length": {"bar": "missed, with an error in a change of 2.7% among films, against a bar of 2% and 22% for predicting no change", "least_change_taken_as_resolved": "4%"}, "mean coordination number": {"bar": "missed, with an error in a change of 13% (15% among films), against a bar of 10% and 69% for predicting no change", "least_change_taken_as_resolved": "17%"}}, "failed": {"Tauc gap, between like materials": "an error in a change of 29%, against a bar of 9% and 24% for predicting no change"}}, "remarks": ["Tauc's line is fitted to the cells' mean r²SCAN spectrum of independent electrons, raised by that much, where α is 100,000 to 400,000 cm⁻¹."], "density_g_per_cm3": {"mean": 4.334, "standard_error": 0.016, "cells": 6}, "youngs_modulus_gpa": {"mean": 13.312, "standard_error": 0.751, "cells": 6}, "refractive_index": {"mean": 2.748, "standard_error": 0.025, "cells": 4}, "static_dielectric_constant": {"mean": 10.608, "standard_error": 0.354, "cells": 2}, "tauc_gap_ev": {"mean": 1.515, "standard_error": 0.044, "cells": 4}, "mean_coordination": {"mean": 2.196, "standard_error": 0.008, "cells": 6}, "mean_bond_length_angstrom": {"mean": 2.393, "standard_error": 0.001, "cells": 6}, "formation_energy_ev_per_atom": {"mean": 0.031, "standard_error": 0.002, "cells": 6}, "reuss_lower_bound_on_youngs_modulus_gpa": 10.865, "neighbours": {"As": {"Se": {"number": 3.026, "median_distance_angstrom": 2.425}}, "Se": {"As": {"number": 0.708, "median_distance_angstrom": 2.425}, "Se": {"number": 1.294, "median_distance_angstrom": 2.357}}}, "spectrum": {"note": "Near and below the gap it includes the defect states that so fast a quench leaves.", "photon_energy_ev": [0.5, 1.0, 1.5, 2.0, 2.5, 3.0, 3.5, 4.0, 4.5], "epsilon_2": [0.0, 0.463, 0.324, 1.758, 4.547, 6.956, 8.224, 8.909, 8.647]}, "notes_on_the_results": {"remarks": ["Cell 1 gave no response to a field. Its gap in r²SCAN is under 0.25 eV, which is too narrow for a finite field.", "Cell 2 gave no response to a field. Its Born charges missed their sum rule by over 0.1 e an atom, as a stalled run's can, and it is left out.", "HSE06's highest filled and lowest empty levels at Γ, which may be a defect's, lie 0.20, 1.91, 1.72, 1.23 eV apart in the cells. It puts the six levels on each side of the gap 0.55 eV further apart, on average, than r²SCAN does.", "The cells' own indices are 2.692, 2.719, 2.788, 2.793, and those cells' mean density is 4.347 g/cm³."]}, "run_times": ["melt and quench on a learned NEP in LAMMPS, and an anneal on PET-MAD-S 1.6, 6 runs (97 to 104 atoms): 730 to 1,143 s each on 4 vCPUs (AMD EPYC, Intel Xeon).", "r²SCAN+rVV10 relaxation in VASP, 6 runs (97 to 104 atoms): 579 to 2,562 s each on 16 vCPUs (AMD EPYC, Intel Xeon).", "r²SCAN response to a field in VASP, with no result: 133 s on 16 vCPUs (AMD EPYC).", "r²SCAN+rVV10 elastic constants in VASP, 6 runs (97 to 104 atoms): 754 to 1,351 s each on 16 vCPUs (AMD EPYC, Intel Xeon).", "HSE06 levels in VASP, 4 runs (97 to 104 atoms): 149 to 448 s each on 16 vCPUs (AMD EPYC, Intel Xeon).", "r²SCAN optical spectrum in VASP, 4 runs (97 to 104 atoms): 390 to 677 s each on 16 vCPUs (AMD EPYC, Intel Xeon).", "r²SCAN response to a field in VASP, 3 runs (97 to 103 atoms): 2,154 to 2,893 s each on 16 vCPUs (AMD EPYC).", "r²SCAN+rVV10 force constants in VASP, 2 runs (97 to 103 atoms): 722 to 818 s each on 16 vCPUs (AMD EPYC)."]}